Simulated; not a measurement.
{"formula": "InCrBr3", "space_group": "P2_1/c", "property": "orbital make-up of the electronic states", "method": {"name": "r²SCAN+U+rVV10 (U = 1 eV on Cr), with Löwdin's projections of the states", "program": "our DFT code", "known_error": "In our tests on eleven compounds of Cr to Ni, VASP's U, which acts on other orbitals than our DFT code's, gave the d states 1 to 9 points more of the valence edge, in one made the lowest empty state another band's, and moved the d states' centre up by up to 0.4 eV and the anion's p down by up to 0.6 in the five where those were compared, while another choice of orbitals often changes a share by 10 to 60% of itself."}, "notes": ["Our DFT code projects the states on free atoms' orbitals, made orthogonal by Löwdin's method, and our own script averages over energy, so counts and shares are approximate.", "A shell's centre is the mean energy of the middle 80% of its filled states, over all its element's atoms, and its marks are the means around their 10% and 90% points. Its count includes its share of the bonds, so a formally empty shell has one too.", "Energies are from the valence-band top, and states are counted down to −17 eV. A shell may have gaps between its marks, so its centre is a mean and needn't be a level. Weight in a distant band can pull a mark far out, and the centre too.", "The U lowers the filled states of the shell that it acts on and raises the empty ones, so these figures depend on its size.", "The shares of the highest filled and the lowest empty state are means over any states that are degenerate with them. Those within 0.3 eV can differ, since a flatter band nearby can outweigh that state.", "The rest of the states lies in shells that aren't named, such as most elements' outer s, or in no orbital, as between the atoms. Most metals' empty p shells aren't projected on, so their neighbours' counts and shares take in part of that weight.", "These states are calculated without spin–orbit coupling, which would split Br 4p and In 5p.", "The remaining notes are on the crystal's structure and ground state.", "In our tests on five chlorides and bromides, the gap in r²SCAN with a U was up to 1.5 eV too narrow.", "r²SCAN+U+rVV10 can choose the wrong magnetic order, or give one to a crystal that really has none."], "caution": "The crystal's structure or ground state is in some doubt; see the notes after the results.", "values": {"filled_shells": {"In 5s": {"electrons_per_atom": 1.9, "centre_eV": -2.7, "lower_mark_eV": -5.2, "upper_mark_eV": -0.6}, "In 5p": {"electrons_per_atom": 0.9, "centre_eV": null, "lower_mark_eV": null, "upper_mark_eV": -1.5}, "Cr 3d": {"electrons_per_atom": 4.6, "centre_eV": -1.81, "lower_mark_eV": -4.0, "upper_mark_eV": -0.3}, "Br 4p": {"electrons_per_atom": 5.4, "centre_eV": -3.14, "lower_mark_eV": -4.8, "upper_mark_eV": -1.5}}, "shares_within_0.3_eV_of_the_valence_band_top_percent": {"Cr 3d": 58, "Br 4p": 31, "In 5s": 5, "In 5p": 1, "the rest": 4}, "shares_within_0.3_eV_of_the_conduction_band_bottom_percent": {"Cr 3d": 65, "Br 4p": 23, "In 5p": 5, "In 5s": 1, "the rest": 6}, "shares_of_the_highest_filled_state_percent": {"Cr 3d": 45, "Br 4p": 37, "In 5s": 15, "In 5p": 1, "the rest": 3}, "shares_of_the_lowest_empty_state_percent": {"Cr 3d": 65, "Br 4p": 20, "In 5p": 9, "the rest": 6}}, "structure": {"cell": {"a": 4.093, "b": 14.854, "c": 9.329, "beta": 94.19}, "sites": [["In", "4e", 0.2374, 0.169, 0.4625], ["Cr", "4e", 0.2395, 0.5512, 0.6588], ["Br", "4e", 0.208, 0.1027, 0.0321], ["Br", "4e", 0.2578, 0.7051, 0.7744], ["Br", "4e", 0.2925, 0.5064, 0.1702]], "relaxed_in": "r²SCAN+U+rVV10 (U = 1 eV on Cr)", "starting_structure": "a calculated one from the Materials Project"}, "ground_state": {"method": "r²SCAN+U+rVV10", "program": "our DFT code", "energy_above_hull_meV_per_atom": 3, "magnetic_order": "antiferromagnetic"}, "notes_on_the_results": {"notes": ["Part of In 5p lies far down, among the s bands, which pull its lower mark down to −15.2 eV, and can pull its centre too, which comes out at −5.16 eV, so neither is given as a value.", "The remaining notes are on the crystal's structure and ground state.", "The electrons with a U may settle in several states, and this is the lowest that a search found in this cell."]}, "run_times": {"this_property": ["Our DFT code, r²SCAN+U+rVV10 single point with density of states (40 atoms, 3×3×3 k-mesh, 168-point k-mesh for the density of states, spin-polarised): 4.8 min on 16 vCPUs (AMD EPYC)."]}}